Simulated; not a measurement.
{"formula": "Ta2Co3Au2", "space_group": "R-3m", "property": "Mössbauer parameters", "of": {"nucleus": "197Au"}, "method": {"name": "r²SCAN", "program": "dft", "known_error": "Those of linear gold(I) were 11 to 38% too small, and those of square-planar gold(III) up to 1.9 mm/s off, most of all where the measured one is near zero. These runs use the DFT code's usual PAW data, as the ground state did."}, "notes": ["The hyperfine field rests on the calculated magnetic order, leaves out its orbital and dipolar parts, which can be as large, and isn't given as a value. It has hardly been tested at this nucleus, and may be several times off.", "Spin–orbit coupling is left out, which can move the gradients at and beside Ta and Au. In our tests it moved some heavy elements' by next to nothing, and Bi's in Bi₂Se₃ by over half.", "The gradients are those of the magnetic state, whose order, uneven filling of the orbitals or slight distortion can give a site a gradient or an asymmetry that the structure's symmetry forbids.", "A range runs over a site's atoms, which the magnetic state makes differ.", "The line was fitted to shifts from −1.47 to +2.45 mm/s, so one outside that range may be further off.", "The remaining notes are on the crystal's structure and ground state.", "r²SCAN puts the magnetic metals Cr, Fe and Co too low in energy beside many of their compounds, so one that has been made can seem unstable, most of all where that element is among its competing phases.", "r²SCAN can give a metal moments that are too large, or that the real one lacks, and can choose the wrong order."], "caution": "The crystal's structure or ground state is in some doubt; see the notes after the results.", "structure": {"cell": {"a": 4.274, "c": 19.97}, "sites": [["Ta", "6c", 0, 0, 0.3844], ["Co", "3a", 0, 0, 0], ["Co", "6c", 0, 0, 0.2618], ["Au", "6c", 0, 0, 0.1303]], "relaxed_in": "r²SCAN", "starting_structure": "a calculated one from the Alexandria database"}, "values": {"sites": {"Au": {"isomer_shift_mm_per_s": null, "quadrupole_splitting_mm_per_s": {"from": -0.89, "to": -0.7}, "Vzz_1e21_V_per_m2": {"from": -8.37, "to": -6.61}, "asymmetry": 0, "Vzz_axis": "along c (towards a neighbouring Co)", "contact_hyperfine_field_T": null}}}, "ground_state": {"method": "r²SCAN", "program": "dft", "energy_above_hull_meV_per_atom": 63, "magnetic_order": "ferrimagnetic", "kind_of_order_is_decided_in_this_method": false}, "notes_on_the_results": {"notes": ["The parameters are for atoms at rest. Velocities are for the γ ray of 77.3 keV. The splitting has the sign of eQVzz, for the ground level's tabulated quadrupole moment Q of +547 mb (Stone, IAEA, INDC(NDS)-0833, 2021).", "At Au the isomer shift comes out as +2.92 to +3.01 mm/s.", "At Au the calculation gives a contact hyperfine field of −8.2 to −0.7 T, counted as positive along the crystal's net spin moment.", "By Löwdin's projections in the DFT code, Au's d orbitals hold 9.62 electrons, and dxy + dx²−y² − (dxz + dyz)/2 − dz² is +0.04, with z along the axis of Vzz. These counts move charge from anions to cations, so they compare only between sites with like neighbours, and to about 0.03 electron. A positive imbalance makes Vzz more positive, but uneven p orbitals, which aren't counted, often outweigh it.", "The isomer shift is against a source in Pt, from the density at the nucleus by a straight line that is fitted to the measured shifts of 12 sites. It misses those by nearly a fifth of their range, so the shift isn't given as a value.", "The remaining notes are on the crystal's structure and ground state.", "The magnetic order is undecided, since most of the net moment is that of Co spins, alone or in chains or layers, on which the other spins' couplings largely cancel, and no order was obtained that differs only in that these alternate.", "In its magnetic order, a distortion shifts atoms by up to 0.02 Å, which is averaged out in the structure that is given."]}, "run_times": {"this_property": ["r²SCAN single point with electric field gradients (7 atoms, 4,000 k-points, spin-polarised): 1.9 min on 16 vCPUs (Intel Xeon).", "r²SCAN single point with electric field gradients on a coarser k-mesh as a check (7 atoms, 2,048 k-points, spin-polarised): 6.3 min on 4 vCPUs (Intel Xeon).", "r²SCAN single point (7 atoms, 864 k-points, spin-polarised): 2.6 min on 4 vCPUs (AMD EPYC).", "Together these used 67 vCPU-minutes."]}}